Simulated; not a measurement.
{"formula": "Li2AgMnBr6", "space_group": "P1", "property": "plasma frequency and Fermi velocity", "method": {"name": "r²SCAN+U+rVV10 (U = 1.7 eV on Mn)", "program": "The DFT code and BoltzTraP2 26.3.1", "known_error": "In our tests on 28 metals, its plasma frequencies missed the measured ones by 13% in the median and were mostly too high, most of all in the magnets Fe and FeSn, at 1.7 and 2.6 times the measured."}, "notes": ["BoltzTraP2 interpolated the bands from 1276 irreducible k-points. The sums over the Fermi surface are at 300 K, without spin–orbit coupling. The plasma frequency is Drude's, unscreened. All electrons are taken to have one mean free path λ, which isn't calculated. Correlations that make electrons heavier are left out.", "These figures depend on the U, and this method can leave a real Mott insulator metallic.", "These are the figures of the magnetic order that is given, and can change much with that order.", "The remaining notes are on the crystal's structure and ground state.", "r²SCAN+U+rVV10 can choose the wrong magnetic order, or give one to a crystal that really has none."], "caution": "Some of these results are doubtful; see the notes after them.", "structure": {"cell": {"a": 6.675, "b": 6.822, "c": 7.226, "alpha": 63.83, "beta": 62.84, "gamma": 59.2}, "sites": [["Li", "1a", 0, 0, 0], ["Li", "1a", 0.4867, 0.4901, 0.5165], ["Ag", "1a", 0.1854, 0.1884, 0.4459], ["Mn", "1a", 0.683, 0.6822, 0.9552], ["Br", "1a", 0.0745, 0.7655, 0.7336], ["Br", "1a", 0.2865, 0.6074, 0.2086], ["Br", "1a", 0.4203, 0.0804, 0.7204], ["Br", "1a", 0.596, 0.9103, 0.2184], ["Br", "1a", 0.7726, 0.4174, 0.7245], ["Br", "1a", 0.9071, 0.2823, 0.2203]], "relaxed_in": "r²SCAN+U+rVV10 (U = 1.7 eV on Mn)", "starting_structure": "a calculated one from the Alexandria database"}, "values": {"plasma_frequency_eV": 1.02, "rms_fermi_velocity_1e5_m_per_s": 2.28, "resistivity_times_mean_free_path_1e-16_ohm_m2": 116, "lowest_plasma_frequency_eV": 0.88, "highest_plasma_frequency_eV": 1.15, "resistivity_times_mean_free_path_along_best_axis_1e-16_ohm_m2": 91.0, "resistivity_times_mean_free_path_along_worst_axis_1e-16_ohm_m2": 155, "spin_polarisation_of_current_percent": 100}, "ground_state": {"method": "r²SCAN+U+rVV10", "program": "dft", "energy_above_hull_meV_per_atom": 34, "magnetic_order": "ferromagnetic"}, "notes_on_the_results": {"notes": ["The plasma frequency is 1.15 eV at 20° from c, 1.01 at 23° from [1−10] and 0.88 at 22° from [11−1], with a root mean square of 1.02.", "The resistivity times λ is 91.0 × 10⁻¹⁶ Ω m² at 23° from c, 119 at 20° from [1−10] and 155 at 19° from [11−1], with a harmonic mean of 116.", "The mean plasma frequency is 1.02 eV for the majority spin and 0.00 eV for the minority spin, which add in squares. In these sums the two spins have 0.19 and 0.00 states per eV and atom. With one relaxation time, the current's spin polarisation is 100%, in favour of the majority spin.", "In this method it has few carriers, whose number rests on a slight overlap of the bands, so these figures are only rough.", "The remaining notes are on the crystal's structure and ground state.", "The crystal comes out as a metal with its U, which suits insulators: a U favours moments, and an order of charges or orbitals that would open a gap can be missed."]}, "run_times": {"this_property": ["r²SCAN+U+rVV10 single point with band energies, 6 runs (10 atoms, 384 k-points, spin-polarised): from 70 s (bands at 172 k-points) to 2.6 min (bands at 638 k-points) on 16 vCPUs (Intel Xeon), summing to 13 min.", "BoltzTraP2, band interpolation and Boltzmann transport, 3 runs (10 atoms, 4 bands): from 3 s (172 irreducible k-points) to 7 s (1,276 irreducible k-points) on 4 vCPUs (AMD EPYC), summing to 14 s.", "Together these used 3.4 vCPU-hours."]}}